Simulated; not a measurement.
{"formula": "Bi12SiO20", "space_group": "I23", "property": "Bader charges", "method": {"name": "r²SCAN, with Bader's analysis of the density", "program": "our DFT code", "known_error": "In our tests on over 100 crystals, our DFT code's and VASP's mean charges of an element differed by 0.01 e in the median, and by about 0.3 e at most, in perchlorates, where our DFT code's match a calculation with all the electrons."}, "notes": ["Sites are numbered by element in the order of the structure's list, and are given only where an element's atoms differ by 0.05 e or more.", "A Bader charge is not an oxidation state: in a salt it's usually smaller, and in an alloy it also counts how the atoms share the space.", "Our own script averages the atoms' charges, and gives any maximum of the density on a bond between two like atoms of a non-metal or metalloid to those atoms.", "The values leave out spin–orbit coupling.", "The remaining notes are on the crystal's structure and ground state.", "With spin–orbit coupling a gap in r²SCAN is usually too narrow, so it needn't be nearer the real one than the gap without."], "caution": "The crystal's structure or ground state is in some doubt; see the notes after the results.", "structure": {"cell": {"a": 10.147}, "sites": [["Bi", "24f", 0.0162, 0.1759, 0.3178], ["Si", "2a", 0, 0, 0], ["O", "8c", 0.1972, 0.1972, 0.1972], ["O", "8c", 0.4061, 0.4061, 0.4061], ["O", "24f", 0.0136, 0.3667, 0.7503]], "relaxed_in": "r²SCAN", "starting_structure": "a measured one from the Crystallography Open Database"}, "values": {"mean_charges_e": {"Bi": 1.89, "Si": 3.28, "O": -1.3}, "charges_of_unlike_sites_e": {"O1": -1.24, "O2": -1.55, "O3": -1.23}, "mean_basin_volumes_Å3": {"Bi": 19.7, "Si": 2.9, "O": 14.2}}, "ground_state": {"method": "r²SCAN", "program": "our DFT code", "energy_above_hull_meV_per_atom": 0, "magnetic_order": "none"}, "notes_on_the_results": {"notes": ["The remaining notes are on the crystal's structure and ground state.", "The ground state's band edges weren't searched for again with spin–orbit coupling, so its gap with that may be too wide.", "Without spin–orbit coupling, a wide gap in r²SCAN of an oxide of Bi is typically within about 10% of the measured edge of absorption."]}, "run_times": {"this_property": ["Our DFT code, r²SCAN single point with Bader charges (33 atoms, 5×5×5 k-mesh): 14 s on 16 vCPUs (AMD EPYC)."]}}